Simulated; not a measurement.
{"formula": "TlCoUSe3", "space_group": "Cmcm", "property": "orbital make-up of the electronic states", "method": {"name": "r²SCAN+rVV10, with Löwdin's projections of the states", "program": "our DFT code", "known_error": "In our tests on 61 crystals, our DFT code and VASP agreed within 0.05 eV on a centre and 1 point on a share nine times in ten, but another choice of orbitals often changes a share by 10 to 60% of itself, and typically moves a centre by 0.1 eV, or by 0.3 for an early metal's d and 0.7 for a metal's p."}, "notes": ["Our DFT code projects the states on free atoms' orbitals, made orthogonal by Löwdin's method, and our own script averages over energy, so counts and shares are approximate.", "A shell's centre is the mean energy of the middle 80% of its filled states, over all its element's atoms, and its marks are the means around their 10% and 90% points. Its count includes its share of the bonds, so a formally empty shell has one too.", "Energies are from the valence-band top, and states are counted down to −12 eV, or −17 for Tl 6s, Tl 6p, U 6d and Se 4p. A shell may have gaps between its marks, so its centre is a mean and needn't be a level. Weight in a distant band can pull a mark far out, and the centre too.", "In reality the 5f states of U are much changed by spin–orbit coupling and by correlation, which are left out, so their figures are only a rough guide.", "The shares of the highest filled and the lowest empty state are means over any states that are degenerate with them. Those within 0.3 eV can differ, since a flatter band nearby can outweigh that state.", "The rest of the states lies in shells that aren't named, such as most elements' outer s, or in no orbital, as between the atoms. Most metals' empty p shells aren't projected on, so their neighbours' counts and shares take in part of that weight.", "The d shell of U is wide enough to take in part of the neighbours' states, so its weight in the filled states can be too high.", "These states are calculated without spin–orbit coupling, which would split Se 4p and Tl 6p.", "The remaining notes are on the crystal's structure and ground state.", "A partly filled 5f shell has several states in r²SCAN, and a calculation can end in one that is up to 0.1 eV per atom above the lowest, with another gap and another ranking of the magnetic orders.", "The ground state's moments on uranium are the spins alone, without the orbital moments that spin–orbit coupling brings. The real moments on uranium, and their order, may be quite different, or they may vanish.", "r²SCAN puts the filled 5f levels of uranium too high and the empty ones too low, so the real gap may be much wider than r²SCAN's.", "r²SCAN+rVV10 can choose the wrong magnetic order, or give one to a crystal that really has none.", "r²SCAN puts the magnetic metals Cr, Fe and Co too low in energy beside many of their compounds, so this crystal's energy above the hull may be too high."], "caution": "The crystal's structure or ground state is in some doubt; see the notes after the results.", "values": {"filled_shells": {"Tl 6s": {"electrons_per_atom": 1.9, "centre_eV": -5.01, "lower_mark_eV": -6.4, "upper_mark_eV": -2.0}, "Tl 6p": {"electrons_per_atom": 0.9, "centre_eV": null, "lower_mark_eV": null, "upper_mark_eV": -1.6}, "Co 3d": {"electrons_per_atom": 7.6, "centre_eV": -2.01, "lower_mark_eV": -4.0, "upper_mark_eV": -0.5}, "U 6d": {"electrons_per_atom": 2.5, "centre_eV": null, "lower_mark_eV": null, "upper_mark_eV": -1.2}, "U 5f": {"electrons_per_atom": 2.9, "centre_eV": -0.6, "lower_mark_eV": -2.5, "upper_mark_eV": -0.1}, "Se 4p": {"electrons_per_atom": 4.5, "centre_eV": -3.08, "lower_mark_eV": -4.9, "upper_mark_eV": -1.4}}, "shares_within_0.3_eV_of_the_valence_band_top_percent": {"U 5f": 78, "Co 3d": 9, "Se 4p": 9, "U 6d": 2, "Tl 6p": 1, "the rest": 1}, "shares_within_0.3_eV_of_the_conduction_band_bottom_percent": {"U 5f": 71, "Co 3d": 11, "Se 4p": 9, "U 6d": 4, "Tl 6p": 2, "the rest": 2}, "shares_of_the_highest_filled_state_percent": {"U 5f": 46, "Co 3d": 24, "Se 4p": 23, "Tl 6s": 5, "the rest": 1}, "shares_of_the_lowest_empty_state_percent": {"U 5f": 81, "Se 4p": 8, "Co 3d": 3, "Tl 6p": 2, "the rest": 5}}, "structure": {"cell": {"a": 4.01, "b": 14.476, "c": 10.674}, "sites": [["Tl", "4c", 0, 0.2572, 0.25], ["Co", "4c", 0, 0.5438, 0.25], ["U", "4a", 0, 0, 0], ["Se", "4c", 0, 0.9389, 0.25], ["Se", "8f", 0, 0.3663, 0.5611]], "relaxed_in": "r²SCAN+rVV10", "starting_structure": "a calculated one from the Alexandria database"}, "ground_state": {"method": "r²SCAN+rVV10", "program": "our DFT code", "energy_above_hull_meV_per_atom": 8, "magnetic_order": "antiferromagnetic"}, "notes_on_the_results": {"notes": ["Part of Tl 6p lies far down, among the s bands, which pull its lower mark down to −13.1 eV, and can pull its centre too, which comes out at −4.95 eV, so neither is given as a value.", "Part of U 6d lies far down, among the s bands, which pull its lower mark down to −13.0 eV, and can pull its centre too, which comes out at −4.32 eV, so neither is given as a value.", "The remaining notes are on the crystal's structure and ground state.", "In its magnetic order, a distortion shifts atoms by up to 0.03 Å, which is averaged out in the structure that is given.", "The ground state's band edges weren't searched for again with spin–orbit coupling, so its gap with that may be too wide."]}, "run_times": {"this_property": ["Our DFT code, r²SCAN+rVV10 single point with density of states (24 atoms, 48 k-points, 336-point k-mesh for the density of states, spin-polarised): 27 min on 16 vCPUs (Intel Xeon)."]}}